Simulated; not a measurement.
{"formula": "C6H6MnN4S2", "space_group": "P2_1/c", "property": "band gap", "method": {"name": "HSE06, without phonons or spin–orbit coupling", "program": "dft"}, "notes": ["Excitations within a partly filled d shell can absorb light far below this gap.", "Coordinates of k are in the reciprocal axes of the conventional cell.", "The remaining notes are on the crystal's structure and ground state.", "r²SCAN+rVV10 can choose the wrong magnetic order, or give one to a crystal that really has none."], "values": {"band_gap_eV": 4.47, "gap_type": "direct", "valence_top_at": "zone-boundary point k = (0.5, 0, 0)", "conduction_bottom_at": "zone-boundary point k = (0.5, 0, 0)", "least_direct_gap_eV": 4.47}, "structure": {"cell": {"a": 8.885, "b": 8.873, "c": 13.722, "beta": 113.6}, "sites": [["Mn", "4e", 0.0146, 0.0496, 0.3884], ["C", "4e", 0.1383, 0.7203, 0.3463], ["C", "4e", 0.1416, 0.6068, 0.609], ["C", "4e", 0.2069, 0.0424, 0.1117], ["C", "4e", 0.3069, 0.0928, 0.6041], ["C", "4e", 0.3512, 0.2952, 0.8887], ["C", "4e", 0.4828, 0.7461, 0.5849], ["N", "4e", 0.0908, 0.727, 0.6056], ["N", "4e", 0.1072, 0.6577, 0.8657], ["N", "4e", 0.167, 0.0543, 0.5638], ["N", "4e", 0.2168, 0.1678, 0.3652], ["H", "4e", 0.1311, 0.1248, 0.1304], ["H", "4e", 0.2082, 0.0693, 0.0343], ["H", "4e", 0.332, 0.0472, 0.1727], ["H", "4e", 0.3968, 0.6694, 0.0358], ["H", "4e", 0.4615, 0.6405, 0.5403], ["H", "4e", 0.4649, 0.729, 0.6584], ["S", "4e", 0.1795, 0.5498, 0.3211], ["S", "4e", 0.4944, 0.1465, 0.6519]], "relaxed_in": "r²SCAN+rVV10", "starting_structure": "a measured one from the Crystallography Open Database"}, "ground_state": {"method": "r²SCAN+rVV10", "program": "dft", "energy_above_hull_meV_per_atom": 245, "band_gap_eV": 2.9, "magnetic_order": "antiferromagnetic"}, "notes_on_the_results": {"notes": ["The conduction bands are as low at the zone-boundary point k = (0.5, 0.5, 0), to within 0.01 eV.", "The remaining notes are on the crystal's structure and ground state.", "Its volume ends 5% smaller than in the measured structure from which it began. The calculation leaves out thermal and zero-point expansion."], "on_the_method": {"known_error": "We have no test on such salts of divalent manganese, and in our tests on ten ionic halides without moments, to which it gave 4 to 6 eV, HSE06 was 1.1 to 2.6 eV narrower than the measured band gap."}}, "run_times": {"this_property": ["HSE06 single point with band energies (76 atoms, 8 k-points, bands at 4 k-points, spin-polarised): 2.0 min on 32 vCPUs (AMD EPYC)."]}}